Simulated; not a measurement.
{"formula": "Sr4BiI5", "space_group": "C2/m", "property": "Bader charges", "method": {"name": "r²SCAN+rVV10, with Bader's analysis of the density", "program": "our DFT code", "known_error": "In our tests on over 100 crystals, our DFT code's and VASP's mean charges of an element differed by 0.01 e in the median, and by about 0.3 e at most, in perchlorates, where our DFT code's match a calculation with all the electrons."}, "notes": ["A Bader charge is not an oxidation state: in a salt it's usually smaller, and in an alloy it also counts how the atoms share the space.", "Our own script averages the atoms' charges, and gives any maximum of the density on a bond between two like atoms of a non-metal or metalloid to those atoms.", "The values leave out spin–orbit coupling.", "The remaining notes are on the crystal's structure and ground state.", "Without spin–orbit coupling, the gap in r²SCAN+rVV10 of a compound of Pb, Bi or Po can be far wider than the real one, as it is in PbTe and Bi₂Te₃.", "With spin–orbit coupling a gap in r²SCAN+rVV10 is usually too narrow, so it needn't be nearer the real one than the gap without."], "values": {"mean_charges_e": {"Sr": 1.49, "Bi": -1.95, "I": -0.8}, "mean_basin_volumes_Å3": {"Sr": 21.1, "Bi": 58.2, "I": 57.5}}, "structure": {"cell": {"a": 20.584, "b": 4.78, "c": 9.294, "beta": 106.03}, "sites": [["Sr", "4i", 0.1651, 0, 0.1063], ["Sr", "4i", 0.4955, 0, 0.7559], ["Bi", "2a", 0, 0, 0], ["I", "2c", 0, 0, 0.5], ["I", "4i", 0.3322, 0, 0.1509], ["I", "4i", 0.3278, 0, 0.6485]], "relaxed_in": "r²SCAN+rVV10", "starting_structure": "a calculated one from the Open Quantum Materials Database"}, "ground_state": {"method": "r²SCAN+rVV10", "program": "our DFT code", "energy_above_hull_meV_per_atom": 7, "magnetic_order": "none"}, "notes_on_the_results": {"notes": ["The basins leave out 2% of the cell, where the density is under 0.001 electrons per bohr³."]}, "run_times": {"this_property": ["Our DFT code, r²SCAN+rVV10 single point with Bader charges (10 atoms, 96 k-points): 16 s on 16 vCPUs (Intel Xeon)."]}}